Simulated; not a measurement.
{"formula": "CdGa2SnAs4", "space_group": "I-42m", "property": "band gap under pressure", "method": {"name": "r²SCAN+rVV10, from cells of slightly less and more volume with the shape and atoms relaxed, at 0 K", "program": "dft", "known_error": "In our tests of r²SCAN on nine mostly stiff crystals without moments, the gap's dE/d ln V was on average 1.0 eV from the measured one and its dE/dP 7 meV per GPa, though a soft crystal's error per GPa can be many times that."}, "notes": ["The remaining notes are on the crystal's structure and ground state.", "The ground state's two gaps alone don't show whether spin–orbit coupling has inverted the bands.", "With spin–orbit coupling a gap in r²SCAN+rVV10 is usually too narrow, unless the bands are inverted, so it needn't be nearer the real one than the gap without."], "caution": "Some of these results are doubtful; see the notes after them.", "values": {"gap_slope_with_pressure_meV_per_GPa": 85.2, "gap_slope_with_log_volume_eV": -5.57, "least_direct_gap_slope_with_log_volume_eV": -5.57, "hydrostatic_bulk_modulus_GPa": 65.4}, "structure": {"cell": {"a": 5.852, "c": 11.732}, "sites": [["Cd", "2a", 0, 0, 0], ["Ga", "4d", 0, 0.5, 0.25], ["Sn", "2b", 0, 0, 0.5], ["As", "8i", 0.2502, 0.2502, 0.1346]], "relaxed_in": "r²SCAN+rVV10", "starting_structure": "a calculated one from the Alexandria database"}, "ground_state": {"method": "r²SCAN+rVV10", "program": "dft", "energy_above_hull_meV_per_atom": 24, "band_gap_eV": 0.27, "band_gap_with_spin_orbit_eV": 0.17, "magnetic_order": "none"}, "notes_on_the_results": {"notes": ["With 1% less and more volume (steps of 0.01 in ln V), and the shape and atoms relaxed, the pressure changes by +0.67 and −0.64 GPa, which is a bulk modulus of 65.4 GPa. Each 1% of volume changes a by 0.34% and c by 0.31%.", "The r²SCAN+rVV10 gap changes by +56 meV when squeezed and by −56 meV when stretched, so dE/d ln V is −5.57 eV and dE/dP is 85.2 meV per GPa.", "The gap stays direct, so the least direct gap has nearly the same slope.", "Spin–orbit coupling may invert the bands, and these values, which leave it out, could then be far off.", "The remaining notes are on the crystal's structure and ground state.", "In r²SCAN+rVV10, a gap as narrow as this crystal's is often half the real one, or less."]}, "run_times": {"this_property": ["r²SCAN+rVV10 relaxation in a fixed cell, 5 runs (8 atoms, 200 k-points): from 7 s (2 steps) to 9 s (3 steps) on 16 vCPUs (AMD EPYC), summing to 38 s.", "r²SCAN+rVV10 single point with band energies, 3 runs (8 atoms, 147 k-points, bands at 70 k-points): 13 to 17 s each on 4 vCPUs (AMD EPYC), summing to 47 s.", "Together these used 13 vCPU-minutes."]}}